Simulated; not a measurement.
{"formula": "MnSbO4", "space_group": "Cmmm", "property": "band gap", "method": {"name": "HSE06, without phonons or spin–orbit coupling, but for the values that name the coupling", "program": "dft", "known_error": "In our tests on 44 magnetic insulators of 3d metals, HSE06 missed the measured gap, mostly an edge of absorption, by 0.7 eV on average, and was usually too wide."}, "notes": ["Whether the gap is direct is judged in the zone of the magnetic cell, which is twice as large as the crystal's primitive cell and folds its bands.", "Excitations within a partly filled d shell can absorb light far below this gap.", "That is with the moments along c, and is only an estimate, since a magnet's band edges may be other states in the two methods.", "The remaining notes are on the crystal's structure and ground state.", "r²SCAN+U can choose the wrong magnetic order, or give one to a crystal that really has none."], "values": {"band_gap_eV": 3.42, "gap_type": "indirect", "least_direct_gap_eV": 3.5, "band_gap_with_spin_orbit_eV": 3.42, "sizes_of_the_largest_moments_within_atomic_spheres_μB": {"Mn": 3.37}}, "structure": {"cell": {"a": 6.445, "b": 7.066, "c": 3.001}, "sites": [["Mn", "2a", 0, 0, 0], ["Sb", "2c", 0.5, 0, 0.5], ["O", "4h", 0.1906, 0, 0.5], ["O", "4i", 0, 0.3164, 0]], "relaxed_in": "r²SCAN+U (U = 1.7 eV on Mn)", "starting_structure": "a calculated one from the Alexandria database"}, "ground_state": {"method": "r²SCAN+U", "program": "dft", "energy_above_hull_meV_per_atom": 0, "band_gap_eV": 1.9, "band_gap_with_spin_orbit_eV": 1.9, "magnetic_order": "antiferromagnetic"}, "notes_on_the_results": {"notes": ["Spin–orbit coupling doesn't change the gap in r²SCAN+U on this structure, and so is taken not to change HSE06's."]}, "run_times": {"this_property": ["HSE06 single point with band energies (12 atoms, 50 k-points, bands at 6 k-points, spin-polarised): 18 s on 16 vCPUs (Intel Xeon)."]}}